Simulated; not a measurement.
{"formula": "NaGeNbO5", "space_group": "C2/c", "property": "relaxed structure and formation energy", "method": {"name": "r²SCAN", "program": "dft", "known_error": "On oxides and halides in our tests, it missed measured formation enthalpies by 0.07 eV per atom and volumes by 1% on average. Its competing phases and elements may have used any of our builds. Put on one zero, their energies agreed within 0.13 meV per atom in nine of ten, but about one magnetic run in fifty ended in another state."}, "notes": ["A learned potential took the relaxation's first steps, and DFT finished it. No distortion of lower symmetry was looked for, except any that an order of spins or orbitals brings, so the crystal may be unstable against one.", "The hull is built from a list of measured and predicted phases of these elements, in the same method. Most of those were relaxed by a learned potential and then loosely by DFT, which in a few left the potential's cell as it was.", "In our tests the cohesive energies of 22 transition metals missed by 0.4 eV per atom on average, and a compound carries its elements' errors in proportion.", "A label such as O1 counts that element's sites, in the structure's order.", "The formation energy is relative to bcc Na, diamond Ge, bcc Nb and O₂ molecules.", "In a wide-gap oxide of Ti, V, Nb, Ta, Mo or W, the gap in r²SCAN is typically 0 to 15% below the measured edge of absorption, by our tests."], "caution": "Some of these results are doubtful; see the notes after them.", "structure": {"cell": {"a": 6.843, "b": 8.936, "c": 7.411, "beta": 114.81}, "sites": [["Na", "4e", 0, 0.3264, 0.25], ["Ge", "4e", 0, 0.6828, 0.25], ["Nb", "4a", 0, 0, 0], ["O", "4e", 0, 0.0661, 0.25], ["O", "8f", 0.0986, 0.2057, 0.6123], ["O", "8f", 0.1957, 0.4383, 0.9115]], "relaxed_in": "r²SCAN", "before_relaxation": {"source": "a calculated one from the Alexandria database", "space_group": "C2/c", "cell": {"a": 7.019, "b": 9.035, "c": 7.551, "beta": 115.31}, "sites": [["Na", "4e", 0, 0.3246, 0.25], ["Ge", "4e", 0, 0.681, 0.25], ["Nb", "4a", 0, 0, 0], ["O", "4e", 0, 0.0641, 0.25], ["O", "8f", 0.0916, 0.2085, 0.6084], ["O", "8f", 0.1961, 0.4417, 0.9059]]}}, "values": {"formation_energy_eV_per_atom": -2.399, "energy_above_hull_meV_per_atom": 0, "cohesive_energy_eV_per_atom": 5.6, "band_gap_eV": 3.43, "gap_is_direct": true, "least_direct_gap_eV": 3.43, "density_g_per_cm3": 4.34, "volume_Å3_per_atom": 12.85, "magnetic_order": "none", "dimensions_of_bonding": 3, "is_polar": false, "nearest_neighbours_Å": {"Ge–O": 1.75, "Nb–O": 1.94, "Na–O": 2.33}, "neighbours": {"Na": "7 O (1 at 2.33, 4 at 2.51 and 2 at 2.70 Å)", "Ge": "4 O at 1.75 Å [GeO₄ tetrahedron, angles 103 to 112°]", "Nb": "6 O (2 at 1.94, 2 at 1.98 and 2 at 2.01 Å) [NbO₆ octahedron]", "O1": "2 Nb at 1.94 Å (145° apart) and 1 Na at 2.33 Å", "O2": "1 Ge at 1.75 Å, 1 Nb at 2.01 Å (Ge–O–Nb 128°) and 2 Na at 2.51 and 2.70 Å", "O3": "1 Ge at 1.75 Å, 1 Nb at 1.98 Å (Ge–O–Nb 143°) and 1 Na at 2.51 Å"}, "shortest_distances_of_other_pairs_Å": {"Na–Ge": 3.18, "Ge–Nb": 3.39, "Na–Nb": 3.46, "Nb–Nb": 3.71}, "lowest_mixture_of_other_formulas": [{"formula": "NaNbO3", "space_group": "R3c", "share_of_atoms": 0.625, "formation_energy_eV_per_atom": -2.741, "structure_is_from": "the Materials Project"}, {"formula": "GeO2", "space_group": "P4_2/mnm", "share_of_atoms": 0.375, "formation_energy_eV_per_atom": -1.818, "structure_is_from": "the Materials Project"}], "energy_above_that_mixture_meV_per_atom": -4}, "measured": ["Measured on NaNbGeO5 (P21/c): volume 12.87 Å³/atom (diffraction)."], "notes_on_the_results": {"notes": ["Through its 7 O, Na shares edges with 2 Na, 1 Ge and 4 Nb, and corners with 4 Ge. Through its 4 O, Ge shares an edge with 1 Na, and corners with 4 Na and 4 Nb. Through its 6 O, Nb shares edges with 4 Na, and corners with 4 Ge and 2 Nb (Nb–O–Nb 145°).", "Another structure of this formula, a measured one (COD 1535351) in space group P2_1/c, lies 4 meV per atom below the crystal, which counts as a tie, and has nearly the same volume.", "No moments survive from a start with parallel spins.", "The band gap is direct, at Γ."]}, "run_times": {"relaxation_and_ground_state": ["The learned potential PET-MAD, first guess at the structure, which DFT may not use (16 atoms): 17 s on 4 vCPUs (AMD EPYC).", "r²SCAN single point (16 atoms, 48 k-points, spin-polarised): 30 s on 4 vCPUs (Intel Xeon).", "r²SCAN single point (16 atoms, 180 k-points): 9 s on 16 vCPUs (Intel Xeon).", "r²SCAN relaxation (16 atoms, 48 k-points, 6 steps): 6 s on 16 vCPUs (AMD EPYC).", "r²SCAN single point with band energies (16 atoms, 48 k-points, bands at 107 k-points): 6 s on 16 vCPUs (Intel Xeon).", "r²SCAN single point with band energies (16 atoms, 48 k-points, bands at 5 k-points): 13 s on 4 vCPUs (Intel Xeon).", "Together these used 9.6 vCPU-minutes."]}}